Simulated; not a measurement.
{"material": "amorphous La₅₉Ti₂₈Al₈Hf₅ oxide", "nominal_atomic_percent": {"Al": 3.0, "Hf": 1.88, "La": 22.14, "O": 62.48, "Ti": 10.51}, "how_its_cells_were_made": "The learned potential PET-MAD-S 1.6 cooled 6 melts of about 102 atoms (starting temperature 3600 to 4200 K) at 79 to 92 K/ps, with its pressure corrected to DFT's, to 45% of their starting temperature, and then to 300 K in a few ps. VASP, in r²SCAN+rVV10 without spin, then relaxed each glass's atoms and volume at 0 K. Springs kept the hot anions from pairing. So fast a quench leaves more disorder than a real glass has, and the composition may really crystallise or unmix.", "cell": "Number 5 of 6. One cell's values scatter about the glass's.", "atoms_in_the_cell": {"Al": 3, "Hf": 2, "La": 23, "O": 63, "Ti": 10}, "structure": {"method": "A learned potential's quench, last relaxed in r²SCAN+rVV10 by our DFT code.", "cubic_cell_side_angstrom": 11.4, "positions_angstrom": {"Al": [[11.34, 0.54, 6.18], [4.22, 3.08, 6.62], [2.66, 6.51, 6.25]], "Hf": [[9.25, 9.8, 0.21], [1.05, 9.35, 6.95]], "La": [[2.55, 8.83, 3.77], [0.92, 7.0, 9.56], [5.96, 2.65, 9.05], [3.43, 0.29, 7.68], [2.89, 4.61, 3.62], [9.89, 2.79, 4.7], [1.06, 3.79, 7.42], [1.01, 10.84, 10.28], [8.65, 1.64, 0.91], [7.07, 0.54, 6.13], [4.55, 6.26, 9.11], [0.15, 3.79, 0.28], [10.71, 6.4, 5.59], [0.92, 0.4, 2.26], [9.67, 10.07, 3.76], [6.3, 10.33, 9.69], [7.2, 5.04, 6.23], [5.86, 10.46, 2.68], [9.46, 0.57, 8.83], [5.66, 6.97, 3.48], [6.13, 4.55, 0.78], [3.62, 2.2, 0.16], [9.29, 4.6, 9.2]], "O": [[4.46, 8.47, 1.92], [2.31, 9.77, 0.4], [9.84, 8.01, 1.02], [9.36, 5.12, 0.44], [10.95, 8.09, 7.67], [7.66, 3.71, 7.99], [3.05, 6.95, 10.84], [2.32, 4.3, 0.99], [6.4, 7.53, 5.84], [4.32, 0.75, 9.7], [8.8, 5.1, 4.3], [6.77, 2.5, 11.29], [1.62, 5.12, 5.52], [10.22, 4.47, 6.78], [4.55, 4.15, 10.43], [7.14, 5.87, 10.43], [4.31, 5.75, 1.89], [5.04, 4.5, 7.22], [5.78, 1.08, 3.91], [4.01, 7.47, 7.14], [5.75, 4.63, 4.15], [10.76, 11.07, 0.64], [5.18, 1.65, 6.89], [9.84, 2.4, 10.37], [4.9, 9.14, 4.4], [2.96, 2.59, 7.74], [10.23, 0.9, 3.23], [1.89, 6.88, 2.53], [7.53, 9.96, 4.9], [4.91, 8.52, 10.12], [2.99, 9.81, 6.16], [0.5, 2.1, 5.68], [0.68, 6.39, 0.44], [7.62, 6.38, 1.77], [1.87, 9.24, 8.76], [8.22, 11.31, 10.74], [5.11, 10.57, 0.46], [8.28, 9.57, 7.73], [9.57, 0.77, 6.32], [10.3, 9.7, 9.73], [9.81, 6.84, 9.87], [1.4, 7.74, 5.76], [9.32, 8.15, 5.1], [0.62, 0.03, 7.75], [2.24, 2.24, 2.8], [7.48, 2.74, 5.15], [3.66, 6.65, 4.69], [8.52, 6.99, 7.44], [5.45, 10.15, 7.27], [3.72, 2.78, 4.97], [0.29, 10.45, 5.31], [8.01, 8.51, 10.49], [4.78, 2.72, 2.3], [10.6, 6.32, 3.01], [3.31, 11.26, 3.14], [8.17, 10.4, 1.9], [2.25, 5.91, 7.95], [1.46, 1.53, 0.09], [0.27, 4.63, 9.53], [7.3, 0.77, 8.41], [0.35, 9.1, 2.72], [7.63, 3.38, 2.43], [10.29, 3.65, 2.39]], "Ti": [[3.79, 1.59, 3.52], [8.41, 6.77, 0.01], [6.37, 2.98, 3.69], [2.66, 6.09, 0.98], [9.17, 5.11, 2.5], [4.71, 8.87, 6.24], [4.02, 9.09, 0.24], [9.32, 8.22, 8.69], [0.05, 7.43, 1.89], [7.91, 8.55, 6.16]]}}, "density": {"method": "The volume that VASP's r²SCAN+rVV10 gave after the learned potential's quench.", "known_error": "It was 4% from the measured density (root mean square) in 45 oxide glasses and dense films.", "g_per_cm3": 5.74}, "thermal_conductivity": {"method": "Calculated by the harmonic theory of Allen and Feldman, in r²SCAN+rVV10 without spin, by our plane-wave PAW DFT code. That relaxed the cell's atoms again at its volume, to 0.003 eV/Å, and found its force constants by perturbation theory, at 500 eV and Γ. They were interpolated to 4×4×4 wavevectors, with the long-ranged forces of the Born charges. A mode's diffusivity sums its couplings to the others by the heat flux, and we gave that sum's delta function a Gaussian's standard deviation of 0.95 meV, which is four spacings of the lower half of the modes. The modes have Bose–Einstein statistics, and the structure is frozen at every temperature. Anharmonicity, the long free paths of sound waves, any electrons' heat and a film's interfaces are left out.", "known_error": "It usually reads low, and it failed its check on films. For about 55 bulk oxide glasses at room temperature, it gave a median 0.8 of the measured value, and 0.65 to 1.1 for eight in ten. About a quarter of those were measured as diffusivities, which we multiplied by our own heat capacities. For 19 oxide and nitride films the median was 0.8 too, but that range was 0.5 to 1.6, and it predicted the changes between one laboratory's films no better than assuming none. In–Zn and In–Ga–Zn oxides read 0.45 to 0.75, and no oxide of Hf or Zr could be checked. Other temperatures are nearly unchecked, and the cold values can be much lower still, as Si₃N₄'s was at 100 K.", "at_300_k_w_per_m_k": 0.788, "along_x_y_and_z_at_300_k_w_per_m_k": [0.798, 0.762, 0.805], "by_temperature_w_per_m_k": {"100 K": 0.413, "150 K": 0.561, "200 K": 0.665, "250 K": 0.737, "300 K": 0.788, "400 K": 0.85, "500 K": 0.884, "600 K": 0.904}}, "dielectric_response": {"method": "Perturbation theory in r²SCAN+rVV10 by our DFT code, on a shifted 2×2×2 mesh, with the ions' part from the harmonic modes at Γ. One soft mode can dominate that part in a cell.", "known_error": "These weren't themselves checked against measurements. In 356 oxide cells both constants were a median 2% above those of a method in VASP, whose static constant erred by about 25% against measured oxides. That one was 1.6 to 1.8 times too high for five of nine films with much La or Zr, and only 0.4 to 0.6 of the four highest measured constants, those of Nb₂O₅, SrTa₂O₆, LaLuO₃ and a bismuth borate.", "electronic_dielectric_constant": 4.35, "static_dielectric_constant": 24.5, "mean_born_charges_e": {"Al": 2.76, "Hf": 4.89, "La": 4.2, "O": -2.53, "Ti": 4.44}}, "run_times": ["r²SCAN+rVV10 relaxation, perturbation theory with a field and Allen–Feldman sums in our DFT code (101 atoms): 676 s on 16 vCPUs (AMD EPYC)."]}